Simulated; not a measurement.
{"formula": "ZnGaF5", "space_group": "Immm", "property": "phonon spectrum", "method": {"name": "harmonic phonons by finite displacements in r²SCAN", "program": "Our DFT code for the forces and phonopy 4.13 for the interpolation, with our own scripts for the force constants and sums", "known_error": "In our tests of r²SCAN, 11 of 136 crystals with a measured structure had an imaginary mode, and in 7 crystals whose lowest mode was at 20i to 73i cm⁻¹, VASP's lay within 9 cm⁻¹ of it."}, "notes": ["The force constants are from frozen waves at 12 distinct wavevectors, on a superlattice that is at least 14 Å across.", "The LO–TO splitting is from Born charges and ε∞ found by perturbation theory in our DFT code with r²SCAN.", "The optical frequencies at Γ are without the shift of the longitudinal modes.", "The zone's boundary is listed only where a wave doubles the cell.", "The dispersion's lines are in the reciprocal axes of the conventional cell, and run from Γ up to the wave that doubles the primitive cell. A point with * is interpolated, which is least sure for the lowest branches, and can make a real mode imaginary. At ζ = 0 the longitudinal modes have their shift for that direction.", "A negative frequency is an imaginary one.", "Wavevectors q are in the reciprocal axes of the conventional cell.", "The remaining notes are on the crystal's structure and ground state.", "The gap of a halide in r²SCAN is typically 25 to 35% too narrow, by our tests."], "caution": "Some of these results are doubtful; see the notes after them.", "values": {"has_imaginary_modes": true, "most_imaginary_frequency_cm-1": -105, "most_imaginary_at": "q = (1/2, 0, 1/2)", "highest_frequency_cm-1": 731, "optical_frequencies_at_gamma_cm-1": [-39, -33, 72, 150, 175, 183, 193, 205, 233, 246, 262, 272, 323, 431, 474, 605, 614, 678], "highest_longitudinal_frequency_at_gamma_cm-1": 731, "frequencies_at_zone_boundary_cm-1": {"q = (1/2, 0, 1/2)": [-105, -24, 50, 99, 108, 148, 155, 197, 224, 231, 243, 243, 263, 275, 296, 395, 467, 480, 544, 582, 710], "q = (1/2, 1/2, 0)": [-68, -54, 16, 92, 106, 110, 120, 182, 215, 232, 238, 264, 277, 291, 328, 381, 395, 526, 546, 600, 698], "q = (0, 0, 1)": [-27, 60, 82, 88, 106, 126, 137, 148, 171, 178, 203, 225, 229, 262, 292, 375, 473, 535, 601, 615, 678], "q = (0, 1/2, 1/2)": [-26, 61, 92, 108, 136, 147, 154, 163, 166, 189, 218, 233, 246, 248, 288, 310, 413, 520, 636, 639, 678]}, "dispersion_cm-1": {"(ζ, 0, 0)": {"ζ = 0": [-39, 0, 0, 0, 72, 109, 150, 175, 183, 205, 208, 233, 262, 272, 323, 356, 431, 474, 605, 614, 731], "ζ = 1/4*": [-39, 33, 47, 55, 81, 96, 113, 186, 228, 229, 229, 244, 264, 274, 321, 355, 449, 470, 578, 603, 720], "ζ = 1/2": [-102, -62, 50, 86, 99, 116, 151, 181, 219, 222, 245, 246, 268, 295, 329, 394, 467, 479, 528, 600, 701], "ζ = 3/4*": [-64, 58, 59, 107, 117, 124, 139, 155, 199, 202, 216, 231, 252, 293, 314, 358, 470, 507, 564, 601, 703], "ζ = 1": [-27, 60, 82, 88, 106, 126, 137, 148, 171, 178, 203, 225, 229, 262, 292, 375, 473, 535, 601, 615, 678]}, "(0, ζ, 0)": {"ζ = 0": [-39, -33, 0, 0, 0, 137, 175, 183, 193, 205, 205, 233, 246, 272, 280, 323, 431, 563, 605, 614, 678], "ζ = 1/4*": [-31, 9, 22, 43, 75, 139, 172, 175, 181, 196, 223, 231, 244, 265, 279, 332, 422, 561, 604, 620, 678], "ζ = 1/2": [-29, 51, 56, 90, 117, 137, 152, 166, 173, 178, 225, 228, 248, 254, 284, 351, 412, 561, 603, 623, 678], "ζ = 3/4*": [-27, 76, 91, 103, 104, 119, 140, 146, 172, 176, 212, 222, 240, 258, 291, 368, 437, 556, 602, 617, 678], "ζ = 1": [-27, 60, 82, 88, 106, 126, 137, 148, 171, 178, 203, 225, 229, 262, 292, 375, 473, 535, 601, 615, 678]}, "(0, 0, ζ)": {"ζ = 0": [-39, -33, 0, 0, 0, 72, 150, 175, 184, 193, 205, 246, 262, 272, 295, 331, 431, 474, 614, 678, 702], "ζ = 1/4*": [-28, -9, 33, 37, 73, 96, 149, 169, 181, 191, 205, 249, 256, 277, 288, 314, 446, 474, 616, 678, 693], "ζ = 1/2": [-26, 40, 68, 74, 85, 146, 154, 163, 179, 185, 204, 238, 244, 256, 284, 321, 473, 479, 617, 667, 678], "ζ = 3/4*": [-26, 55, 79, 95, 116, 129, 141, 145, 177, 185, 203, 221, 231, 260, 290, 354, 473, 516, 607, 635, 678], "ζ = 1": [-27, 60, 82, 88, 106, 126, 137, 148, 171, 178, 203, 225, 229, 262, 292, 375, 473, 535, 601, 615, 678]}}, "density_of_states": {"bin_width_cm-1": 40, "percent_of_modes": [2, 7, 12, 9, 7, 12, 11, 7, 3, 2, 3, 2, 2, 4, 3, 4, 1, 4, 0], "percent_imaginary": 4.5}, "mean_frequency_cm-1": null, "zero_point_energy_meV_per_atom": null, "vibrational_entropy_J_per_K_mol_atoms": null, "isochoric_heat_capacity_J_per_K_mol_atoms": null}, "structure": {"cell": {"a": 3.691, "b": 6.256, "c": 7.526}, "sites": [["Zn", "2a", 0, 0, 0], ["Ga", "2c", 0.5, 0.5, 0], ["F", "2d", 0.5, 0, 0.5], ["F", "4h", 0, 0.3013, 0.5], ["F", "4i", 0, 0, 0.2497]], "relaxed_in": "r²SCAN", "starting_structure": "a calculated one from the Alexandria database"}, "ground_state": {"method": "r²SCAN", "program": "our DFT code", "energy_above_hull_meV_per_atom": 60, "magnetic_order": "none"}, "notes_on_the_results": {"notes": ["There are imaginary modes at 11 of the 12 wavevectors that were calculated. The lowest calculated mode is 105i cm⁻¹ at q = (1/2, 0, 1/2). It has 95% of its kinetic energy on F. F moves furthest. So the crystal would distort at 0 K, unless zero-point motion prevents it. Heat can make such a structure stable, which harmonic phonons can't show.", "The sums over the modes don't count as values, since they need every mode to be real. With every imaginary mode, which is 4.5% of all, taken as a real one of the same size, the sums over the zone give a mean frequency of 271 cm⁻¹, a zero-point energy of 50.5 meV per atom, and at 298 K an entropy of 27.6 and a heat capacity of 20.9 J/(K·mol of atoms)."]}, "run_times": {"this_property": ["Our DFT code, r²SCAN single point, 39 runs: from 10 s (7 atoms, 192 k-points) to 34 s (14 atoms, 96 k-points) on 4 vCPUs (Intel Xeon), summing to 13 min.", "Our DFT code, r²SCAN single point, 40 runs (28 atoms, 48 k-points): 7 to 31 s each on 16 vCPUs, summing to 11 min.", "Our DFT code, r²SCAN DFPT permittivity and Born charges with their ground state (7 atoms, 96 k-points, further k-points of its own for the field's response): 32 s on 4 vCPUs (Intel Xeon).", "phonopy, phonon spectrum and thermal properties from given force constants (7 atoms): 4 s on 4 vCPUs (AMD EPYC).", "phonopy, phonon density of states from given force constants (7 atoms): 3 s on 4 vCPUs (AMD EPYC).", "phonopy, phonon dispersion from given force constants (7 atoms): 2 s on 4 vCPUs (AMD EPYC).", "Together these used 3.7 vCPU-hours."]}}